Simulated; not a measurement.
{"formula": "Sc4TeSe2", "space_group": "Cmcm", "property": "relaxed structure and formation energy", "method": {"name": "r²SCAN", "program": "dft", "known_error": "On compounds other than oxides and halides in our tests, it missed measured formation enthalpies by 0.06 eV per atom and volumes by 1.6% on average. Its competing phases and elements may have used any of our builds. Put on one zero, their energies agreed within 0.13 meV per atom in nine of ten, but about one magnetic run in fifty ended in another state."}, "notes": ["A learned potential took the relaxation's first steps, and DFT finished it. No distortion of lower symmetry was looked for, except any that an order of spins or orbitals brings, so the crystal may be unstable against one.", "The values with spin–orbit coupling rest on a further run, with no atom moved. All the others leave it out.", "The hull is built from a list of measured and predicted phases of these elements, in the same method. Most of those were relaxed by a learned potential and then loosely by DFT, which in a few left the potential's cell as it was.", "In our tests the cohesive energies of 22 transition metals missed by 0.4 eV per atom on average, and a compound carries its elements' errors in proportion.", "The states at the Fermi level are averaged over about 0.1 eV.", "A label such as Sc1 counts that element's sites, in the structure's order.", "Our list of phases has no other structure of this formula, so none was compared."], "values": {"formation_energy_eV_per_atom": -1.374, "energy_above_hull_meV_per_atom": 73, "cohesive_energy_eV_per_atom": 4.72, "band_gap_eV": 0.0, "states_at_fermi_level_per_eV_per_atom": 0.52, "unenhanced_sommerfeld_coefficient_mJ_per_K2_per_mol_of_atoms": 1.22, "density_g_per_cm3": 4.97, "volume_Å3_per_atom": 22.22, "magnetic_order": "none", "formation_energy_with_spin_orbit_eV_per_atom": -1.37, "band_gap_with_spin_orbit_eV": 0.0, "states_at_fermi_level_with_spin_orbit_per_eV_per_atom": 0.52, "dimensions_of_bonding": 3, "is_polar": false, "nearest_neighbours_Å": {"Sc–Se": 2.58, "Sc–Te": 2.92}, "neighbours": {"Sc1": "4 Se at 2.69 Å and 2 Te at 3.44 Å [ScSe₄Te₂ octahedron, uneven bonds]", "Sc2": "2 Se at 2.58 Å (145° apart), 2 Te at 2.92 Å and 4 Sc at 3.52 Å", "Sc3": "3 Se (1 at 2.61 and 2 at 2.70 Å), 2 Te at 3.00 Å and 3 Sc (1 at 3.24 and 2 at 3.52 Å)", "Te": "8 Sc (2 at 2.92, 4 at 3.00 and 2 at 3.44 Å)", "Se": "6 Sc at 2.58 to 2.70 Å"}, "lowest_mixture_of_other_formulas": [{"formula": "ScSe", "space_group": "P6_3/mmc", "share_of_atoms": 0.457, "formation_energy_eV_per_atom": -1.836, "structure_is_by_analogy": true}, {"formula": "Sc8Te3", "space_group": "C2/m", "share_of_atoms": 0.314, "formation_energy_eV_per_atom": -0.761, "structure_is_from": "the Materials Project"}, {"formula": "Sc2TeSe", "space_group": "P6_3/mmc", "share_of_atoms": 0.229, "formation_energy_eV_per_atom": -1.611, "structure_is_by_analogy": true}], "energy_above_that_mixture_meV_per_atom": 73}, "structure": {"cell": {"a": 3.825, "b": 12.649, "c": 12.859}, "sites": [["Sc", "4a", 0, 0, 0], ["Sc", "4c", 0, 0.4232, 0.25], ["Sc", "8f", 0, 0.2722, 0.6241], ["Te", "4c", 0, 0.0975, 0.25], ["Se", "8f", 0, 0.3627, 0.0583]], "relaxed_in": "r²SCAN", "before_relaxation": {"source": "a calculated one from the Alexandria database", "space_group": "Cmcm", "cell": {"a": 3.822, "b": 12.668, "c": 12.948}, "sites": [["Sc", "4a", 0, 0, 0], ["Sc", "4c", 0, 0.4219, 0.25], ["Sc", "8f", 0, 0.2737, 0.624], ["Te", "4c", 0, 0.097, 0.25], ["Se", "8f", 0, 0.3623, 0.0587]]}}, "notes_on_the_results": {"notes": ["Through its 2 Te and 4 Se, Sc1 shares edges with 12 Sc, and corners with 10 Sc (Sc–Se/Te–Sc 134 to 178°). Through its 2 Te and 2 Se, Sc2 shares edges with 6 Sc, and corners with 12 Sc (Sc–Se/Te–Sc 82 to 171°). Through its 2 Te and 3 Se, Sc3 shares edges with 9 Sc, and corners with 11 Sc (Sc–Se/Te–Sc 84 to 178°).", "The formation energy is relative to hcp Sc (ferromagnetic in r²SCAN, unlike the real metal; the moments lower that metal by about 40 meV per Sc atom), trigonal Te and trigonal Se.", "The ScSe in the mixture lies 33 meV per atom below a measured form, which is in space group Fm-3m (COD 1537916).", "No lower state came from starting with parallel spins."]}, "run_times": {"relaxation_and_ground_state": ["The learned potential PET-MAD, first guess at the structure, which DFT may not use (14 atoms): 17 s on 4 vCPUs (AMD EPYC).", "r²SCAN single point, 3 runs (14 atoms): from 3 s (324 k-points) to 3 s (96 k-points, spin-polarised, light settings) on one H100 GPU, summing to 9 s.", "r²SCAN single point, 2 runs (14 atoms, 96 k-points, light settings): 18 s and 34 s (spin-polarised) on 4 vCPUs (Intel Xeon).", "r²SCAN relaxation (14 atoms, 180 k-points, 7 steps): 5 s on one H100 GPU.", "r²SCAN single point with band energies (14 atoms, 180 k-points, bands at 150 k-points): 64 s on 16 vCPUs (Intel Xeon).", "r²SCAN single point with density of states (14 atoms, 96 k-points, 768-point k-mesh for the density of states): 43 s on 16 vCPUs (Intel Xeon).", "r²SCAN+SOC single point with density of states (14 atoms, 96 k-points, 768-point k-mesh for the density of states): 2.7 min on 16 vCPUs (Intel Xeon).", "Together these used 76 vCPU-minutes and 13 s of an H100."]}}